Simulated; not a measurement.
{"formula": "CsNdTa2O7", "space_group": "P4/mmm", "property": "relaxed structure and formation energy", "method": {"name": "r²SCAN", "program": "our DFT code", "known_error": "On compounds of trivalent lanthanides with 4f in the core in our tests, it missed measured volumes by 1.5% and five formation enthalpies by 0.1 eV per atom on average. Its competing phases and elements may have used any of our builds. Put on one zero, their energies agreed within 0.13 meV per atom in nine of ten, but about one magnetic run in fifty ended in another state."}, "notes": ["The values with spin–orbit coupling rest on a further run, with no atom moved. All the others leave it out. In our tests on six compounds, our DFT code and VASP differed by 0.01 eV per atom on average in the coupling's effect on the formation energy.", "The hull is built from a list of measured and predicted phases of these elements, in the same method. Most of those were relaxed by a learned potential and then loosely by DFT, which in a few left the potential's cell as it was.", "A label such as O1 counts that element's sites, in the structure's order.", "The formation energy is relative to bcc Cs, double hcp Nd, bcc Ta and O₂ molecules.", "Our list of phases has no other structure of this formula, so none was compared.", "Nd is calculated as trivalent, with its 4f electrons held in the core, so their moment and levels are left out. Its PAW file is pslibrary's, regenerated with an added f projector that was set by agreement with VASP.", "Holding 4f in the core leaves false steps in formation energy from one lanthanide to the next. In our tests against measurement, and relative to La₂O₃, the sesquioxides in plain r²SCAN are bound too weakly by 0.4 eV for each Pr, 0.25 for Nd and 0.1 for Sm, and too strongly by up to 0.1 for Tb to Er and 0.2 for Tm. Gd's and Lu's, with 4f in the valence, are 0.15 and 0.2 too weak on that scale. The steps are smaller in alloys. The energy above the hull mostly cancels these steps. A frozen 4f shell overstates the lanthanides' contraction. In our r²SCAN tests against measured cells, insulators' volumes were typically 2% too large with Pr or Nd and 1 to 2% too small with Dy to Tm, against 0.5% too large with Y, La or Lu.", "The gap in r²SCAN is usually too narrow, but the 4f levels that are left out, above all Pr's and Tb's, can really lie inside a wide gap, and make the real one narrower still.", "Its values with spin–orbit coupling are our DFT code's without it, plus the changes that VASP finds in r²SCAN, since our DFT code can't add it with our PAW files that hold 4f electrons in the core."], "caution": "Some of these results are doubtful; see the notes after them.", "structure": {"cell": {"a": 3.882, "c": 11.376}, "sites": [["Cs", "1a", 0, 0, 0], ["Nd", "1b", 0, 0, 0.5], ["Ta", "2h", 0.5, 0.5, 0.3036], ["O", "1d", 0.5, 0.5, 0.5], ["O", "2h", 0.5, 0.5, 0.1467], ["O", "4i", 0, 0.5, 0.3417]], "relaxed_in": "r²SCAN", "before_relaxation": {"source": "a calculated one from the Open Quantum Materials Database", "space_group": "P4/mmm", "cell": {"a": 3.879, "c": 11.303}, "sites": [["Cs", "1a", 0, 0, 0], ["Nd", "1b", 0, 0, 0.5], ["Ta", "2h", 0.5, 0.5, 0.3016], ["O", "1d", 0.5, 0.5, 0.5], ["O", "2h", 0.5, 0.5, 0.1422], ["O", "4i", 0, 0.5, 0.341]]}}, "values": {"formation_energy_eV_per_atom": -3.175, "energy_above_hull_meV_per_atom": 32, "band_gap_eV": 2.62, "gap_is_direct": false, "least_direct_gap_eV": 2.89, "density_g_per_cm3": 7.27, "volume_Å3_per_atom": 15.59, "magnetic_order_without_4f_moments": "none", "formation_energy_with_spin_orbit_eV_per_atom": -3.158, "band_gap_with_spin_orbit_eV": 2.59, "least_direct_gap_with_spin_orbit_eV": 2.8, "dimensions_of_bonding": 3, "is_polar": false, "nearest_neighbours_Å": {"Ta–O": 1.79, "Nd–O": 2.65, "Cs–O": 3.21}, "neighbours": {"Cs": "8 O at 3.21 Å [CsO₈ cube]", "Nd": "12 O (8 at 2.65 and 4 at 2.75 Å) [NdO₁₂ cuboctahedron]", "Ta": "6 O (1 at 1.79, 4 at 1.99 and 1 at 2.23 Å) [TaO₆ octahedron, uneven bonds, angles 77 to 103°]", "O1": "2 Ta at 2.23 Å (180° apart) and 4 Nd at 2.75 Å", "O2": "1 Ta at 1.79 Å and 4 Cs at 3.21 Å", "O3": "2 Ta at 1.99 Å (155° apart) and 2 Nd at 2.65 Å"}, "shortest_distances_of_other_pairs_Å": {"Nd–Ta": 3.54, "Cs–Cs": 3.88, "Nd–Nd": 3.88, "Ta–Ta": 3.88}, "lowest_mixture_of_other_formulas": [{"formula": "NdTaO4", "space_group": "P2/c", "share_of_atoms": 0.545, "formation_energy_eV_per_atom": -3.498, "structure_is_from": "the Materials Project"}, {"formula": "Cs8Ta6O19", "space_group": "I4/m", "share_of_atoms": 0.273, "formation_energy_eV_per_atom": -2.771, "structure_is_from": "the Materials Project"}, {"formula": "Cs3Ta5O14", "space_group": "Pbam", "share_of_atoms": 0.182, "formation_energy_eV_per_atom": -2.985, "structure_is_from": "the Materials Project"}], "energy_above_that_mixture_meV_per_atom": 32}, "measured": ["Measured on CsNdTa2O7 (phase not stated): band gap 4.4 eV (powder)."], "notes_on_the_results": {"notes": ["A learned potential took the relaxation's first steps, and DFT finished it. Its relaxation looked for no distortion of lower symmetry, except any that an order of spins or orbitals brings. A separate calculation of its harmonic phonons, in the same method, gave an imaginary mode. That may mean that the crystal would distort at 0 K. These values are for the structure as given.", "Through its 12 O, Nd shares faces with 4 Nd and 8 Ta, and corners with 4 Nd. Through its 6 O, Ta shares faces with 4 Nd, and corners with 5 Ta (Ta–O–Ta 155 to 180°). That count leaves out Cs.", "No moments survive from a start with parallel spins.", "The band gap is indirect, from M to Γ. The least direct gap lies at Γ.", "In VASP's r²SCAN, the gap with spin–orbit coupling is 2.59 eV, against 2.62 eV without it."]}, "run_times": {"relaxation_and_ground_state": ["Our DFT code, r²SCAN single point, 2 runs (11 atoms): 8 s (50 k-points, spin-polarised) and 11 s (256 k-points) on 4 vCPUs (AMD EPYC).", "Our DFT code, r²SCAN relaxation (11 atoms, 50 k-points, 6 steps): 12 s on 4 vCPUs (AMD EPYC).", "Our DFT code, r²SCAN single point with band energies, 2 runs (11 atoms, 50 k-points): 8 s (bands at 14 k-points) and 11 s (bands at 44 k-points) on 4 vCPUs (AMD EPYC)."]}}